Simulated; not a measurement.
{"formula": "IrZn2", "space_group": "Pnma", "property": "optical response and colour of a metal", "method": {"name": "r²SCAN", "program": "dft", "known_error": "In our tests on 21 metals, its reflectance near 633 nm missed the measured one by 4 percentage points in the median, but by 19 to 28 in copper, TiN and AuAl₂, and in an earlier test by 38 in VN."}, "notes": ["The spectrum is that of independent particles, without local fields or spin–orbit coupling. The free electrons' damping isn't calculated, but taken as 0.1 eV. The transitions between bands are smeared by 0.1 eV, and their lifetimes, which would smooth peaks and dips, are left out.", "A reflectance is a flat surface's at normal incidence, and the colour is that of its mirror reflection in daylight. They and ε are means over polarisations. The film is free-standing and has that mean ε, and the sunlight is AM1.5G. The sphere is far smaller than the wavelength, and a value for a range is a mean over photon energy.", "The lowest plasmon is taken as the first energy at which ε₁ rises through zero with an ε₂ under 2, or under 5 if that zero is sharp. The strongest peak of energy loss can lie far higher. Over 8 eV ε₁ often grazes zero, so the plasmon can be many eV wide, and another zero could have counted. Its energy hasn't been tested against measurement."], "caution": "The crystal's structure or ground state is in some doubt; see the notes after the results.", "values": {"unscreened_plasma_energy_of_free_electrons_eV": 4.65, "least_unscreened_plasma_energy_over_polarisations_eV": 3.55, "polarisation_of_plasmon_and_onset": "along b", "lowest_plasmon_eV": 17.59, "interband_onset_eV": null, "reflectance_percent": {"450 nm": 51, "550 nm": 52, "633 nm": 50, "650 nm": 50}, "permittivity_at_633_nm": {"ε1": 6.6, "ε2": 21}, "interband_ε2": {"0.5 eV": 46, "0.75 eV": 35, "1 eV": 22, "1.25 eV": 15, "1.5 eV": 14, "2 eV": 21, "3 eV": 12, "5 eV": 12}, "colour_CIELAB": {"L*": 77, "a*": 0, "b*": 0, "C*": 1}, "sunlight_absorbed_by_an_opaque_piece_percent": 45, "daylight_through_a_10_nm_film_percent": 22, "width_of_hyperbolic_range_eV": 0.0, "absorption_of_a_small_sphere_in_water_um2_per_um3": {"400 to 700 nm": 15, "700 to 1350 nm": 6.8}, "mean_interband_ε2_from_800_to_2500_nm": 25}, "structure": {"cell": {"a": 5.151, "b": 4, "c": 7.955}, "sites": [["Ir", "4c", 0.1409, 0.25, 0.1205], ["Zn", "4c", 0.1404, 0.25, 0.7826], ["Zn", "4c", 0.1419, 0.25, 0.4486]], "relaxed_in": "r²SCAN", "starting_structure": "a calculated one from the Alexandria database"}, "ground_state": {"method": "r²SCAN", "program": "dft", "energy_above_hull_meV_per_atom": 36, "magnetic_order": "none"}, "notes_on_the_results": {"notes": ["The free electrons' plasma energy is 4.65 eV (3.5 along a, 5.8 along b and 4.3 along c). The plasmon is given for light polarised along b, where the crystal conducts best. That polarisation's ε₁ first rises through zero at 1.53 eV, but with an ε₂ of 12 that is too damped to count as a plasmon. The lowest zero that is sharp, or has little loss, is the plasmon at 17.59 eV.", "Up to 8 eV, the mean ε₂ of the transitions between bands has local peaks of 22 at 2.1 eV and 12 at 5.0 eV. For light polarised along b, the ε₂ of the transitions between bands is already over 1 at 0.3 eV, the lowest energy that is looked at, so no onset is given. A clear window, in which it stays under 1 just above the plasmon, is looked for only where the plasmon lies under 5 eV.", "At 633 nm, depending on the polarisation, it reflects 51% along a, 48% along b and 51% along c, a contrast of 3 points.", "Between 0.5 and 5 eV, a small sphere of it in water absorbs with its most prominent peak at 1.45 eV, where its cross-section for each volume is 8.9 μm² per μm³ and ε is −3.2 + 12i for the polarisation that absorbs most. By 5 eV that cross-section has risen further, to 41. The sphere's plasmon needs ε₁ near −3.5 and a small ε₂.", "From 2.52 eV to 3.41 eV, ε₁ is negative for one polarisation and positive for another, and that is the widest of several such stretches. But to count as hyperbolic it has to be larger in size than ε₂ in both, and no such range is 0.05 eV wide. Within that stretch it comes nearest at 3.08 eV, where ε is −0.58 + 12i along a, 0.96 + 13i along b and −2.3 + 11i along c.", "The remaining notes are on the crystal's structure and ground state.", "Another structure of this formula, one from OQMD in space group Cmcm, lies 30 meV per atom below the crystal."]}, "run_times": {"this_property": ["r²SCAN single point with independent-particle optics (12 atoms, 378 k-points, 189-point k-mesh for the optics, 156 bands, k·p interpolation between the k-points): 2.1 min on 4 vCPUs (Intel Xeon)."]}}